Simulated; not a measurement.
{"fragment": "CHCN", "formula": "C2HN", "face": "Cu(111)", "about": "Part of a network of reactions for the thermal atomic layer deposition of Cu on itself. The slab was cut from the crystal at rev-vdW-DF2's lattice (a = 3.608 Å), and is 6.2 Å thick, with its lowest 50% of atoms held. In rev-vdW-DF2's tests of this slab with Cl, CO and an adatom, a finer k-mesh than the energies' moved an energy of adsorption by up to 0.02 eV (1.4%), a wider cell (where the site was the same) by 0.03 eV (2.2%), and more held layers by 0.04 eV (3.0%), where the percentages are of those energies' mean size.", "method": "Plane-wave PAW DFT. rev-vdW-DF2 made the structures and vibrations, from starts that learned potentials proposed, and r²SCAN+rVV10, optB88-vdW and RPBE are single points on those structures. optB88-vdW is close kin to rev-vdW-DF2, so their agreement shows little, and RPBE has no dispersion, so it binds large fragments too weakly. A star marks what is adsorbed. Each fragment is alone in its cell on a clean face, where a film that grows is crowded and rough. Energies are electronic, with no zero-point energy unless they say so. The slab is Cu64, with its lowest 32 atoms held, in a cell of 0.90 nm² by 22.5 Å, with a dipole correction. Its k-mesh is 2×2 shifted for structures and 4×4 shifted for energies, which are extrapolated from a Gaussian smearing of 0.2 eV. Each energy had a search for lower electronic states. rev-vdW-DF2's also tested for a magnet, and the other methods have spin only where it found one. Free molecules and solids were relaxed in rev-vdW-DF2 too, in cells and meshes of their own, and each method has one cutoff for them and the slab. Atoms count as bonded within 1.22 times the sum of their covalent radii plus 0.1 Å, and hollows of different stacking aren't told apart. Wavenumbers are with the slab held still, so by the reduced mass the stretch of a bond to one of its atoms is too low, by up to about half where that atom is much the lighter.", "search": "The learned potential PET-MAD relaxed 112 starts, which were made by docking it at random sites. It then tried 64 changes to the lowest. Another learned potential relaxed 144 more starts. DFT relaxed 5 of the proposed structures.", "known_errors": ["Against 9 binding energies of H, O and small molecules on Ru, Rh and Ir, derived from measurements, the mean absolute error was 0.33 eV (29% of the mean size) in rev-vdW-DF2, 0.49 (43%) in r²SCAN+rVV10, 0.33 (29%) in optB88-vdW and 0.29 (25%) in RPBE. In rev-vdW-DF2, all of them were too strong. RPBE's error is mostly that of NH₃ and two alkanes, which it binds too weakly or not at all. In rev-vdW-DF2, 7 differences between them of over 0.2 eV (0.61 on average) were 25% off, and 100% had the right sign. So rev-vdW-DF2 missed our pass mark (0.2 eV and 25%, with differences under 50% off and 85% right in sign). Trends between faces are barely tested. No measured case had a halogen, a precursor or a large ligand, or was on Mo or a compound.", "A random 75 early fragments were searched again, about three times as hard and from another seed. In rev-vdW-DF2 that found a state over 0.1 eV lower (3% of a mean formation energy) in 6 of them, by at most 0.8 eV. The larger ones among them had had about 50 to 65 starts on PET-MAD, where later ones have 112."], "first_starts_that_became_something_else_on_PET-MAD": {"CCHN*": 1, "CHNC*": 1}, "formation_energy_eV": {"reaction": "2 CH4(g) + NH3(g) → CHCN* + 5 H2(g)", "rev-vdW-DF2": 4.47, "r²SCAN+rVV10": 4.54, "optB88-vdW": 4.42, "RPBE": 5.45, "range": "1.03 eV, 22% of their mean size (0.12 eV without RPBE)", "signs": "agree"}, "in_rev-vdW-DF2": {"bonded": "C to 3 Cu; C to 1 Cu; N to 2 Cu", "bonds_to_the_slab_Å": {"C1–Cu(s)": [2.02, 2.17, 2.28], "C3–Cu(s)": [2.13], "N4–Cu(s)": [2.08, 2.11]}, "own_bonds_Å": {"C1–H2": 1.09, "C1–C3": 1.37, "C3–N4": 1.23}, "bader_charge_e": -0.85, "bader_charges_e": {"C1": -0.29, "H2": 0.1, "C3": 0.53, "N4": -1.19}, "work_function_eV": {"clean": 5.02, "with_it": 4.87}, "d_band_centre_of_the_bonded_atoms_when_clean_eV": -2.44, "largest_move_of_a_slab_atom_Å": 0.2, "wavenumbers_cm-1": "99 162 225 254 336 472 488 581 973 1057 1787 3052", "poses_and_their_eV_above_it_on_the_structures_mesh": [["C to 3 Cu; C to 1 Cu; N to 2 Cu", 0.0], ["C to 3 Cu; C to 1 Cu; N to 1 Cu", 0.04], ["C to 3 Cu; C to 1 Cu; N to 2 Cu", 0.05], ["C to 3 Cu; C to 1 Cu; N to 1 Cu", 0.05]], "structure_Å": "C1 0.00 0.00 1.56; H2 -0.09 0.68 2.42; C3 0.65 -1.19 1.72; N4 1.21 -2.28 1.67; Cu(s) -1.32 -0.43 0.09; Cu(s) 1.41 -0.30 -0.06; Cu(s) 0.03 1.74 0.08; Cu(s) 0.00 -2.79 0.01; Cu(s) 2.58 -2.67 0.14"}, "run_times": ["a search for a fragment's poses with the learned potential PET-MAD (68 atoms): 340 s on 16 vCPUs (AMD EPYC).", "relaxations with a learned potential, and not DFT (68 atoms): 15 s on one shared H100.", "rev-vdW-DF2 relaxation of a slab, 6 runs (64 to 68 atoms): 33 to 202 s each on 16 vCPUs (AMD EPYC, Intel Xeon).", "rev-vdW-DF2 single point on a slab, with a search for lower electronic states, 4 runs (64 to 68 atoms): 61 to 881 s each on 16 vCPUs (AMD EPYC, Intel Xeon).", "r²SCAN+rVV10 single point on a slab, with a search for lower electronic states, 2 runs (64 to 68 atoms): 156 to 285 s each on 16 vCPUs (AMD EPYC, Intel Xeon).", "optB88-vdW single point on a slab, with a search for lower electronic states, 2 runs (64 to 68 atoms): 51 to 77 s each on 16 vCPUs (AMD EPYC).", "RPBE single point on a slab, with a search for lower electronic states, 2 runs (64 to 68 atoms): 42 to 56 s each on 16 vCPUs (AMD EPYC).", "rev-vdW-DF2 force constants of an adsorbate by finite differences in the DFT code (68 atoms): 347 s on 16 vCPUs (AMD EPYC)."]}